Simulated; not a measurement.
{"formula": "Ba5TeS4", "space_group": "C2/m", "property": "large polarons", "method": {"name": "r²SCAN+rVV10, by Fröhlich's model and Feynman's solution of it, from the band masses, the Born charges and the vibrations at Γ, with the response to a field in r²SCAN", "program": "dft", "known_error": "In our tests on six simple semiconductors and halides, the electrons' coupling lay within 20% of the value that follows from measurements in five (listed by Devreese, arXiv:cond-mat/0004497) and was half of it in CuCl (whose measured phonon we took from memory), and holes, edges of d or f bands and compounds of Pb, Bi or Po weren't tested."}, "notes": ["Spin–orbit coupling is left out. Where an edge is made of the levels of Te, other than s levels, it can change that carrier's mass severalfold, and the other values change with the mass.", "Masses are in electron masses, at the polar phonons' energy from each band edge, and α is the Fröhlich coupling. The model leaves out short-range forces, which can trap a carrier whatever its α.", "Here k is in the reciprocal vectors of the cell that is given.", "The remaining notes are on the crystal's structure and ground state.", "The gap in r²SCAN+rVV10 is typically 20 to 30% too narrow, by our tests.", "With spin–orbit coupling a gap in r²SCAN+rVV10 is usually too narrow, so it needn't be nearer the real one than the gap without."], "caution": "Some of these results are doubtful; see the notes after them.", "values": {"electron_frohlich_coupling": null, "electron_polaron_binding_meV": null, "electron_polaron_mass_m_e": null, "hole_frohlich_coupling": 3.05, "hole_polaron_binding_meV": 88, "hole_polaron_mass_m_e": 2.0, "mean_longitudinal_polar_phonon_meV": 28}, "structure": {"cell": {"a": 15.266, "b": 4.602, "c": 11.308, "beta": 119.46}, "sites": [["Ba", "2a", 0, 0, 0], ["Ba", "4i", 0.2048, 0, 0.8124], ["Ba", "4i", 0.3913, 0, 0.6101], ["Te", "2c", 0, 0, 0.5], ["S", "4i", 0.2019, 0, 0.2937], ["S", "4i", 0.4029, 0, 0.0996]], "relaxed_in": "r²SCAN+rVV10", "starting_structure": "a calculated one from the Alexandria database"}, "ground_state": {"method": "r²SCAN+rVV10", "program": "dft", "energy_above_hull_meV_per_atom": 28, "magnetic_order": "none"}, "notes_on_the_results": {"notes": ["ε∞ is 4.67 and ε₀ is 13.1, and 1/ε∞ − 1/ε₀, as a mean over directions, is 0.138. The longitudinal polar modes that screen most lie between 24 and 30 meV.", "Electrons, at the zone-boundary point k = (0.5, 0.5, 0): the conductivity mass is 0.43, and α uses ⟨√m⟩² = 0.47. Summed over the polar modes, α is 2.10, and with a mean phonon of 28 meV the length √(ħ/2mω) is 17.1 Å. The polaron is bound by 60.1 meV, and its mass is 0.68. With the band's anisotropy, the coupling is taken to add to the polaron's mass as α = 2.34 would in a round band. By direction and band, the masses run from about 0.32 to 1.3 or more, so one mass stands for them only roughly. None of these numbers for the electrons counts as a value, since in r²SCAN+rVV10 another valley at the zone-boundary point k = (1, 0, 0), or a flat stretch of the band, lies within 0.05 eV of their edge, and the model leaves that out.", "Holes, at Γ: the conductivity mass is 0.75, and α uses ⟨√m⟩² = 0.98. Summed over the polar modes, α is 3.05, and with a mean phonon of 28 meV the length √(ħ/2mω) is 11.8 Å. The polaron is bound by 88.3 meV, and its mass is 2.0. With the band's anisotropy, the coupling is taken to add to the polaron's mass as α = 4.11 would in a round band. By direction and band, the masses run from about 0.32 to 3.8 or more, so one mass stands for them only roughly."]}, "run_times": {"this_property": ["r²SCAN+rVV10 finite-difference Γ-point phonons with their ground state (10 atoms, 48 k-points): 80 s on 16 vCPUs (Intel Xeon).", "r²SCAN DFPT permittivity and Born charges with their ground state (10 atoms, 48 k-points, further k-points of its own for the field's response): 28 s on 16 vCPUs (AMD EPYC).", "r²SCAN+rVV10 single point with band energies, 2 runs (10 atoms, 30 k-points): 14 s (bands at 105 k-points) and 20 s (bands at 189 k-points) on 16 vCPUs (Intel Xeon).", "r²SCAN+rVV10 single point with band energies, 2 runs (10 atoms, 30 k-points, bands at 5 k-points): 14 to 16 s each on 4 vCPUs (Intel Xeon).", "Together these used 40 vCPU-minutes."]}}